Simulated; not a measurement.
{"material": "amorphous SiO₂/largely crystalline HfO₂ with an oxide layer of 50% B and 50% Sc", "family": "dipole layers between amorphous silica and largely crystalline hafnia", "design": {"dopant": "B", "codopant": "Sc", "share": 50}, "added_cations_1e14_per_cm2": {"B": 3.63, "Sc": 3.63}, "method": "Learned potentials made this structure. NEP89 quenched the two films, and PET-MAD relaxed them, and then, with every mass set to 25 u, melted the middle of the stack at 5000 K, held it at 3200 K for 4.5 ps, cooled it to 1400 K in 9 ps and then to 100 K, and relaxed it. r²SCAN at 500 eV (PAW, Γ point, dipole correction) then relaxed it for up to 12 steps, towards 0.12 eV/Å. Atoms tagged 0 stayed where the potentials put them, and those tagged 2 moved as one body. The undoped stacks' and crystalline oxides' values were calculated beforehand in the DFT code, with the same PAW files. A threshold shift is the vacuum step of a blank, which is the same stack with a layer of HfO₂, less this stack's.", "check_against_measurements": "This method missed its check: for six elements, differences between mean shifts were 0.32 V off, where 0.25 was allowed and predicting no change gives 0.44. That supports a large change's direction, and not its size. The other quantities are unchecked. No measured shift was compared for B. Measured with Sc alone, in other stacks: −0.05 V for a whole film of its oxide, with fixed charge taken out (Adachi et al., ECS Transactions 11(4), 157, 2007).", "limits": "There is no silicon channel, gate metal or fixed charge, and the layer was put at the interface by hand. The potentials have no explicit long-range electrostatics. PET-MAD's energies favour large dipoles more than r²SCAN's do, so it probably exaggerates differences between layers. The slab's free faces can set its gap. The melt's height is fixed by an assumed volume for each oxide, which the added thickness mostly repeats.", "note": "This is one small glass. Its step scatters from glass to glass by 0.6 to 1.2 V, depending on the layer, so only the mean of many is a prediction. A state's shares are as the DFT code divides it among the atoms, and another division would give other shares.", "zero_of_the_shifts": "The blank only adds HfO₂ to HfO₂, which should shift nothing, yet its vacuum step lies 0.26 ± 0.05 V from that of the stack with no layer, for an unknown cause. So the zero of these shifts is unsure by about that much, and those from the blank were mostly more negative than the measured ones. This layer's mean shift is negative from the blank and positive from the stack with no layer, so the calculation doesn't show which way it moves a threshold.", "threshold_shift_of_all_cells_V": {"mean": -0.208, "standard_error": 0.075, "cells": 126, "mean_from_the_stack_with_no_layer": 0.061}, "r2SCAN": {"vacuum_step_hafnia_less_silica_eV": -0.802, "slab_gap_eV": 4.185, "highest_filled_state_shares": {"O": 0.96, "Si": 0.0, "Hf": 0.04, "B": 0.0, "Sc": 0.0}, "lowest_empty_state_shares": {"O": 0.24, "Si": 0.01, "Hf": 0.03, "B": 0.01, "Sc": 0.7}, "threshold_shift_V": -0.567, "largest_force_left_eV_per_angstrom": 0.1, "dopants": {"B": {"effective_coordination_number": 2.96, "oxygen_bond_angstrom": 1.372, "share_of_its_oxygens_on_Si": 0.18, "share_of_its_oxygens_on_Hf": 0.45}, "Sc": {"effective_coordination_number": 4.52, "oxygen_bond_angstrom": 2.058, "share_of_its_oxygens_on_Si": 0.47, "share_of_its_oxygens_on_Hf": 0.53}}, "Si_O_Si_bridges": 41, "oxygens_on_one_Si": 14, "O_O_bonds": 0}, "structure_from_the_learned_potentials": {"cell_angstrom": [10.5, 10.5, 29.0], "elements": "O O Si O O O O Si Si O O Si O O O Si O O Si Si Si O O Si O O O Si O O Si Si O O O O O Si Si O O O Si Si O O Si O O Si O O O O O O O O O Si O Si Si O O O O Si Si O O Si Hf O O O Hf Hf O O O Hf O Hf O Hf Hf O O Hf Hf O O O O Hf O O O O Hf Hf O Hf Hf O O O O O O O O O Hf Hf Hf Hf O O O O O Hf O O Hf O O O O Hf O O O Hf Hf O O O Hf O O O B O O O Sc B Sc O Sc B O O O O O O O O Sc B", "tags": "10001011101011000110110111110011001110110101000100010101111001010000100011221212111121222222212221121212211211221112122212211111111212221122122111111111111111111111", "positions_angstrom": [[9.416, 2.351, 10.912], [0.514, 7.755, 8.258], [7.578, 5.099, 6.296], [5.448, 2.96, 7.65], [10.376, 10.466, 11.39], [6.96, 9.418, 6.079], [3.645, 7.702, 10.946], [7.856, 2.636, 11.333], [2.614, 0.555, 9.7], [1.35, 4.02, 5.712], [2.912, 9.157, 14.827], [0.034, 3.964, 6.696], [1.282, 1.474, 9.851], [9.071, 10.481, 13.68], [3.249, 5.728, 5.942], [6.077, 6.374, 8.55], [7.47, 6.648, 5.722], [9.918, 6.337, 10.085], [10.255, 1.125, 10.277], [3.808, 7.034, 6.706], [5.882, 4.67, 10.801], [7.358, 4.015, 10.669], [5.039, 7.69, 5.877], [4.878, 0.169, 17.445], [1.242, 7.297, 11.671], [7.159, 9.807, 11.391], [6.729, 1.607, 10.689], [5.808, 5.228, 14.01], [6.71, 7.757, 7.983], [0.316, 5.029, 7.888], [6.47, 0.119, 10.058], [4.104, 9.226, 11.193], [4.504, 6.445, 8.08], [2.979, 3.756, 7.783], [7.905, 2.677, 12.941], [2.96, 10.396, 11.161], [9.892, 5.72, 12.676], [4.164, 3.02, 8.607], [10.163, 6.882, 11.6], [7.808, 10.021, 17.547], [4.05, 3.232, 5.459], [2.031, 6.034, 9.568], [5.555, 2.891, 6.044], [10.047, 9.607, 12.732], [9.461, 0.794, 8.89], [3.743, 1.508, 9.016], [9.966, 0.881, 7.36], [5.09, 9.757, 10.02], [0.534, 10.145, 7.048], [2.902, 4.169, 6.192], [2.411, 9.718, 8.787], [6.05, 6.15, 10.14], [6.595, 4.036, 5.532], [5.678, 4.814, 12.418], [0.008, 2.388, 7.084], [5.371, 9.908, 16.058], [6.95, 8.801, 14.098], [2.952, 5.257, 11.896], [4.874, 9.299, 12.612], [0.559, 6.25, 8.898], [9.084, 4.483, 6.13], [6.436, 9.753, 12.89], [1.488, 8.949, 7.702], [4.726, 3.864, 9.94], [8.576, 0.774, 6.55], [6.12, 1.372, 5.869], [6.996, 5.216, 7.831], [7.029, 0.372, 6.805], [2.521, 6.548, 11.028], [2.605, 8.134, 6.816], [6.599, 0.377, 8.429], [6.583, 7.89, 6.358], [1.724, 0.237, 18.843], [2.627, 9.236, 19.807], [6.422, 5.576, 23.533], [1.503, 0.328, 21.727], [5.634, 4.96, 19.349], [2.614, 9.075, 22.009], [7.266, 5.464, 14.612], [9.28, 3.826, 21.528], [9.804, 1.725, 18.201], [4.6, 3.304, 16.788], [2.65, 3.747, 17.037], [2.285, 3.853, 18.964], [3.98, 2.078, 23.497], [4.679, 7.996, 15.554], [0.027, 0.324, 23.114], [4.033, 0.328, 21.533], [9.228, 2.077, 23.488], [2.617, 2.077, 22.018], [7.864, 5.575, 22.005], [9.227, 5.58, 23.484], [6.423, 9.071, 23.533], [2.128, 1.95, 19.714], [1.171, 2.076, 23.541], [5.278, 0.322, 23.118], [4.03, 3.825, 21.534], [4.411, 3.47, 18.867], [7.629, 5.134, 19.822], [6.749, 3.823, 21.726], [3.203, 7.446, 19.045], [5.277, 7.322, 23.111], [0.377, 4.359, 19.134], [5.278, 3.824, 23.119], [7.866, 2.074, 22.01], [5.935, 4.836, 17.387], [3.054, 5.558, 19.804], [1.5, 3.826, 21.727], [0.797, 0.658, 16.813], [5.26, 3.876, 14.81], [9.277, 7.324, 21.522], [6.75, 0.324, 21.723], [1.128, 1.83, 14.098], [5.362, 6.934, 19.17], [7.866, 5.875, 16.482], [0.025, 3.825, 23.116], [0.255, 5.75, 14.416], [2.614, 5.577, 22.011], [1.17, 5.578, 23.535], [9.282, 0.329, 21.526], [8.002, 8.993, 19.928], [4.028, 7.323, 21.527], [6.422, 2.072, 23.537], [6.726, 8.298, 18.426], [9.564, 6.486, 15.677], [7.936, 2.093, 19.874], [8.624, 0.328, 19.23], [8.574, 4.247, 17.326], [3.802, 1.822, 15.233], [6.314, 0.685, 13.716], [5.554, 1.622, 17.337], [0.025, 7.325, 23.108], [1.178, 7.232, 18.762], [1.497, 7.326, 21.716], [3.98, 9.073, 23.483], [7.864, 9.074, 22.003], [9.036, 3.735, 19.13], [8.562, 7.165, 18.178], [6.748, 7.325, 21.716], [1.172, 9.072, 23.533], [9.958, 7.734, 19.438], [9.229, 9.076, 23.478], [3.978, 5.578, 23.488], [1.621, 7.2, 14.428], [1.108, 3.174, 14.236], [3.567, 2.993, 12.486], [0.906, 9.389, 13.656], [9.43, 8.212, 12.172], [9.37, 1.967, 14.066], [10.05, 1.261, 16.913], [4.937, 2.232, 13.69], [1.925, 4.191, 13.731], [7.412, 10.212, 15.456], [2.87, 4.11, 12.648], [6.47, 7.525, 16.575], [3.218, 0.236, 17.416], [5.308, 9.713, 18.673], [10.457, 3.707, 14.779], [3.634, 7.565, 17.127], [4.809, 6.455, 14.342], [9.09, 1.314, 15.936], [10.412, 9.726, 19.158], [2.313, 0.59, 15.373], [1.801, 8.52, 14.276]]}, "structure_after_r2SCAN": {"cell_angstrom": [10.5, 10.5, 29.0], "elements": "O O Si O O O O Si Si O O Si O O O Si O O Si Si Si O O Si O O O Si O O Si Si O O O O O Si Si O O O Si Si O O Si O O Si O O O O O O O O O Si O Si Si O O O O Si Si O O Si Hf O O O Hf Hf O O O Hf O Hf O Hf Hf O O Hf Hf O O O O Hf O O O O Hf Hf O Hf Hf O O O O O O O O O Hf Hf Hf Hf O O O O O Hf O O Hf O O O O Hf O O O Hf Hf O O O Hf O O O B O O O Sc B Sc O Sc B O O O O O O O O Sc B", "tags": "10001011101011000110110111110011001110110101000100010101111001010000100011221212111121222222212221121212211211221112122212211111111212221122122111111111111111111111", "positions_angstrom": [[9.313, 2.069, 11.1], [0.514, 7.755, 8.258], [7.578, 5.099, 6.296], [5.448, 2.96, 7.65], [10.432, 10.168, 11.168], [6.96, 9.418, 6.079], [3.57, 7.627, 10.871], [7.723, 2.514, 11.301], [2.618, 0.552, 9.718], [1.35, 4.02, 5.712], [2.758, 8.979, 14.546], [0.034, 3.964, 6.696], [1.27, 1.454, 9.915], [8.939, 10.463, 13.305], [3.249, 5.728, 5.942], [6.077, 6.374, 8.55], [7.47, 6.648, 5.722], [9.887, 6.253, 10.04], [10.249, 1.002, 10.291], [3.808, 7.034, 6.706], [5.923, 4.598, 10.686], [7.369, 3.874, 10.508], [5.039, 7.69, 5.877], [4.562, -0.056, 17.133], [1.177, 7.19, 11.638], [7.154, 9.681, 11.243], [6.553, 1.506, 10.711], [5.61, 5.032, 13.823], [6.71, 7.757, 7.983], [0.316, 5.029, 7.888], [6.407, 0.029, 10.008], [4.088, 9.122, 11.116], [4.504, 6.445, 8.08], [2.979, 3.756, 7.783], [7.633, 2.666, 12.891], [3.014, 10.363, 11.16], [9.836, 5.558, 12.621], [4.164, 3.02, 8.607], [10.103, 6.741, 11.573], [7.457, 9.788, 17.282], [4.05, 3.232, 5.459], [2.023, 5.991, 9.521], [5.555, 2.891, 6.044], [9.934, 9.471, 12.554], [9.461, 0.794, 8.89], [3.743, 1.508, 9.016], [9.966, 0.881, 7.36], [5.045, 9.648, 9.917], [0.534, 10.145, 7.048], [2.902, 4.169, 6.192], [2.411, 9.718, 8.787], [6.106, 6.116, 10.131], [6.595, 4.036, 5.532], [5.599, 4.603, 12.255], [0.008, 2.388, 7.084], [5.082, 9.658, 15.777], [7.017, 8.701, 13.966], [2.904, 5.157, 11.815], [4.914, 9.064, 12.495], [0.559, 6.25, 8.898], [9.084, 4.483, 6.13], [6.451, 9.599, 12.755], [1.488, 8.949, 7.702], [4.709, 3.882, 9.876], [8.576, 0.774, 6.55], [6.12, 1.372, 5.869], [6.996, 5.216, 7.831], [7.029, 0.372, 6.805], [2.472, 6.463, 10.998], [2.605, 8.134, 6.816], [6.599, 0.377, 8.429], [6.583, 7.89, 6.358], [1.364, 0.038, 18.481], [2.229, 9.019, 19.44], [5.953, 5.367, 23.153], [1.034, 0.119, 21.347], [5.216, 4.69, 19.031], [2.145, 8.866, 21.629], [7.057, 5.309, 14.401], [8.81, 3.618, 21.149], [9.52, 1.494, 17.936], [4.272, 3.043, 16.464], [2.294, 3.513, 16.637], [1.888, 3.629, 18.559], [3.51, 1.869, 23.118], [4.388, 7.754, 15.308], [-0.442, 0.116, 22.734], [3.564, 0.12, 21.153], [8.759, 1.869, 23.109], [2.148, 1.869, 21.638], [7.395, 5.366, 21.626], [8.758, 5.372, 23.105], [5.954, 8.862, 23.154], [1.729, 1.748, 19.361], [0.702, 1.867, 23.161], [4.809, 0.113, 22.738], [3.561, 3.616, 21.154], [4.0, 3.192, 18.512], [7.22, 4.914, 19.447], [6.28, 3.614, 21.346], [2.835, 7.221, 18.722], [4.808, 7.114, 22.732], [-0.015, 4.155, 18.75], [4.808, 3.615, 22.739], [7.396, 1.866, 21.631], [5.565, 4.583, 17.097], [2.635, 5.318, 19.426], [1.031, 3.617, 21.348], [0.501, 0.467, 16.483], [5.029, 3.67, 14.563], [8.808, 7.116, 21.142], [6.281, 0.115, 21.344], [0.94, 1.641, 13.755], [4.965, 6.673, 18.862], [7.59, 5.652, 16.274], [-0.444, 3.617, 22.737], [0.138, 5.523, 14.393], [2.145, 5.369, 21.632], [0.7, 5.369, 23.155], [8.812, 0.121, 21.147], [7.619, 8.786, 19.594], [3.559, 7.114, 21.148], [5.953, 1.863, 23.158], [6.34, 8.036, 18.16], [9.357, 6.211, 15.565], [7.523, 1.872, 19.508], [8.282, 0.112, 18.932], [8.179, 3.927, 16.992], [3.586, 1.592, 14.877], [6.191, 0.534, 13.536], [5.291, 1.376, 17.007], [-0.444, 7.116, 22.729], [0.809, 7.003, 18.392], [1.027, 7.117, 21.337], [3.511, 8.865, 23.104], [7.395, 8.866, 21.624], [8.651, 3.497, 18.804], [8.206, 6.938, 17.909], [6.279, 7.116, 21.336], [0.702, 8.864, 23.154], [9.629, 7.526, 19.116], [8.76, 8.867, 23.099], [3.509, 5.369, 23.109], [1.418, 7.04, 14.334], [0.962, 2.969, 13.988], [3.403, 2.831, 12.201], [0.698, 9.257, 13.598], [9.312, 8.049, 12.094], [9.172, 1.864, 13.842], [9.762, 1.059, 16.638], [4.786, 2.056, 13.38], [1.776, 3.989, 13.506], [7.124, 10.158, 15.319], [2.741, 3.953, 12.452], [6.122, 7.247, 16.333], [2.909, 0.077, 17.087], [4.935, 9.462, 18.361], [10.345, 3.47, 14.631], [3.266, 7.307, 16.81], [4.574, 6.239, 14.07], [8.791, 1.121, 15.68], [10.064, 9.5, 18.82], [2.058, 0.394, 15.03], [1.608, 8.344, 14.123]]}, "run_times": ["melt and quench of 2 cells with the learned potential PET-MAD, 64 runs (164 atoms): 2,344 to 6,112 s each on 4 vCPUs (AMD EPYC, Intel Xeon).", "r²SCAN relaxation, 128 runs (164 atoms): 100 to 1,274 s each on 16 vCPUs (AMD EPYC, Intel Xeon).", "HSE06 single point, 4 runs (164 atoms): 484 to 896 s each on 16 vCPUs (AMD EPYC, Intel Xeon)."]}